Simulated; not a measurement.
{"formula": "AcRhTcO6", "space_group": "P312", "property": "relaxed structure and formation energy", "method": {"name": "r²SCAN", "program": "dft", "known_error": "On oxides and halides in our tests, it missed measured formation enthalpies by 0.07 eV per atom and volumes by 1% on average."}, "notes": ["A learned potential took the relaxation's first steps, and DFT finished it. No distortion of lower symmetry was looked for, except any that an order of spins or orbitals brings, so the crystal may be unstable against one.", "The values with spin–orbit coupling rest on a further run, with no atom moved and the spins started along c. All the others leave it out.", "The hull is built from a list of measured and predicted phases of these elements, in the same method. Most of those were relaxed by a learned potential and then loosely by DFT, which in a few left the potential's cell as it was.", "In our tests the cohesive energies of 22 transition metals missed by 0.4 eV per atom on average, and a compound carries its elements' errors in proportion.", "The density takes Tc's mass number as 98.", "The formation energy is relative to fcc Rh, fcc Ac, hcp Tc and O₂ molecules.", "Our list of phases has no other structure of this formula, so none was compared.", "Technetium and actinium have no stable isotopes, so this crystal is radioactive.", "Its gap is called direct or indirect in the zone of the magnetic cell, which is twice as large as the crystal's primitive cell and folds its bands.", "r²SCAN can choose the wrong magnetic order, or give one to a crystal that really has none."], "caution": "Some of these results are doubtful; see the notes after them.", "values": {"formation_energy_eV_per_atom": -2.007, "energy_above_hull_meV_per_atom": 43, "cohesive_energy_eV_per_atom": 5.59, "band_gap_eV": 0.35, "gap_is_direct": false, "least_direct_gap_eV": 0.43, "density_g_per_cm3": 6.93, "volume_Å3_per_atom": 13.95, "magnetic_order": "antiferromagnetic", "kind_of_order_is_decided_in_this_method": true, "net_moment_μB_per_formula_unit": 0.0, "formation_energy_with_spin_orbit_eV_per_atom": -2.008, "band_gap_with_spin_orbit_eV": 0.3, "dimensions_of_bonding": 3, "is_polar": false, "nearest_neighbours_Å": {"Tc–O": 1.93, "Rh–O": 2.0, "Ac–O": 2.54}, "neighbours": {"Rh": "6 O at 2.00 Å [RhO₆ octahedron, angles 77 to 98°]", "Ac": "6 O at 2.54 Å [AcO₆ octahedron, angles 87 to 94°]", "Tc": "6 O at 1.93 Å [TcO₆ octahedron, angles 80 to 97°]", "O": "1 Tc at 1.93 Å, 1 Rh at 2.00 Å (Tc–O–Rh 102°) and 1 Ac at 2.54 Å"}, "shortest_distances_of_other_pairs_Å": {"Rh–Tc": 3.04}, "lowest_mixture_of_other_formulas": [{"formula": "Ac3Tc2O10", "space_group": "C2/m", "share_of_atoms": 0.556, "formation_energy_eV_per_atom": -2.751, "structure_is_by_analogy": true}, {"formula": "Rh2TcO6", "space_group": "P4_2/mnm", "share_of_atoms": 0.333, "formation_energy_eV_per_atom": -1.245, "structure_is_by_analogy": true}, {"formula": "RhO2", "space_group": "P4_2/mnm", "share_of_atoms": 0.111, "formation_energy_eV_per_atom": -0.956, "structure_is_from": "the Materials Project"}], "energy_above_that_mixture_meV_per_atom": 43}, "structure": {"cell": {"a": 5.273, "c": 5.214}, "sites": [["Rh", "1a", 0, 0, 0], ["Ac", "1d", "1/3", "2/3", 0.5], ["Tc", "1e", "2/3", "1/3", 0], ["O", "6l", 0.3428, 0.0546, 0.7938]], "relaxed_in": "r²SCAN", "before_relaxation": {"source": "a calculated one from the Alexandria database", "space_group": "P312", "cell": {"a": 5.339, "c": 5.226}, "sites": [["Rh", "1a", 0, 0, 0], ["Ac", "1d", "1/3", "2/3", 0.5], ["Tc", "1e", "2/3", "1/3", 0], ["O", "6l", 0.3428, 0.0519, 0.7922]]}}, "notes_on_the_results": {"notes": ["Through its 6 O, Rh shares edges with 3 Tc, and corners with 6 Ac. Through its 6 O, Ac shares corners with 6 Rh and 6 Tc. Through its 6 O, Tc shares edges with 3 Rh, and corners with 6 Ac.", "Without a U, the gap in r²SCAN of a compound with moments on an open d shell can be several times too narrow."]}, "run_times": {"relaxation_and_ground_state": ["The learned potential PET-MAD, first guess at the structure, which DFT may not use (9 atoms): 12 s on 4 vCPUs (Intel Xeon).", "r²SCAN single point, 9 runs: from 11 s (9 atoms, 150 k-points, light settings) to 84 s (9 atoms, 392 k-points, spin-polarised) on 4 vCPUs (Intel Xeon), summing to 6.3 min.", "r²SCAN single point, 4 runs (spin-polarised): from 15 s (18 atoms, 96 k-points, light settings) to 79 s (36 atoms, 48 k-points, light settings) on 16 vCPUs (Intel Xeon), summing to 2.5 min.", "r²SCAN relaxation (9 atoms, 150 k-points, spin-polarised, 6 steps): 36 s on 16 vCPUs (Intel Xeon).", "r²SCAN single point with band energies, 2 runs (18 atoms, 196 k-points, spin-polarised): 44 s (bands at 28 k-points) and 61 s (bands at 70 k-points) on 16 vCPUs (Intel Xeon).", "r²SCAN single point with band energies (18 atoms, 75 k-points, bands at 9 k-points, spin-polarised): 60 s on 4 vCPUs (Intel Xeon).", "r²SCAN+SOC single point with band energies (18 atoms, 75 k-points, bands at 9 k-points): 1.9 min on 16 vCPUs (Intel Xeon).", "Together these used 2.3 vCPU-hours."]}}